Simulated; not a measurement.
{"formula": "PdInBi", "space_group": "Cmcm", "property": "band gap", "method": {"name": "HSE06, without phonons or spin–orbit coupling, but for the values that name the coupling", "program": "dft", "known_error": "In our tests HSE06 closed several narrow gaps, of up to 0.3 eV, and an optical one of 0.75 eV. A zero can also be false where the real crystal has a lower symmetry."}, "values": {"band_gap_eV": 0.0, "band_gap_with_spin_orbit_eV": 0.0}, "structure": {"cell": {"a": 3.329, "b": 18.862, "c": 4.434}, "sites": [["Pd", "4c", 0, 0.0545, 0.25], ["In", "4c", 0, 0.4327, 0.25], ["Bi", "4c", 0, 0.6842, 0.25]], "relaxed_in": "r²SCAN+rVV10", "starting_structure": "a calculated one from the Alexandria database"}, "ground_state": {"method": "r²SCAN+rVV10", "program": "dft", "energy_above_hull_meV_per_atom": 67, "band_gap_eV": 0.0, "band_gap_with_spin_orbit_eV": 0.0, "magnetic_order": "none"}, "notes_on_the_results": {"notes": ["When HSE06 is made self-consistent with spin–orbit coupling, there is still no gap."]}, "run_times": {"this_property": ["HSE06 single point with band energies (6 atoms, 120 k-points, bands at 7 k-points): 14 s on 16 vCPUs (AMD EPYC).", "r²SCAN+SOC single point with band energies (6 atoms, 200 k-points, with a search for the band edges over many further k-points): 25 s on 16 vCPUs (Intel Xeon).", "HSE06+SOC single point with band energies (6 atoms, 120 k-points, bands at 3 k-points): 5.2 min on 16 vCPUs (Intel Xeon).", "r²SCAN single point, 2 runs (6 atoms): 13 s (80 k-points) and 37 s (640 k-points) on 4 vCPUs (Intel Xeon).", "r²SCAN single point with band energies (6 atoms, 384 k-points, bands at 281 k-points): 10 s on 16 vCPUs (Intel Xeon).", "Together these used 1.7 vCPU-hours."]}}